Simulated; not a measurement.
{"film": "amorphous In–Ga oxide (In:Ga = 2:1)", "defect": "an oxygen vacancy", "method": "Plane-wave PAW DFT in VASP 6.6.1, with the potentials In_d, Ga_d_GW, Zn, O and H, at 450 eV, in a periodic amorphous cell of about 72 metal atoms, made self-consistent at the one k-point (¼, ¼, ¼). Each run begins with a rough one in PBEsol, which in a charged cell gives a BRMIX warning, as it starts from neutral atoms. Every run is a single point at a structure that r²SCAN relaxed in our DFT code, in a cell that a learned potential had quenched. A defect's structure is a minimum from a search about one site. It needn't be the lowest there, nor its charge the stable one. The cell has one defect for about 100 O, and a uniform background cancels any charge. Its O are matched to the perfect film's by the least movement, which also names any vacant site, and a distance from the defect is from the nearest of that site and its H. r²SCAN and LAK are meta-GGAs, and HSE06 is a screened hybrid. A shift is a core electron's binding energy, as XPS sees it, less its element's mean in the perfect cell. An initial-state shift has no hole, and is that of the depth of r²SCAN's 1s level, for the metals too. A shift with the hole comes from the cost in total energy of taking an electron from one atom's O 1s, In 3d, Ga 2p or Zn 2p shell and out of the cell, while the valence electrons relax, without spin, and the atoms and the other core electrons are held. That cost less the 1s level's depth is set against its mean over eight O, or two atoms of that metal, drawn at random from the perfect cell, and the difference is added to the initial-state shift. A defect's cell is aligned with the perfect one on the levels of the half of the atoms that lie furthest from the defect. The atoms described are any hydroxyl's O, the nearest metal to any H on metal and, where electrons are trapped, the nearby metal or pair of metals whose spheres gain most s electrons in r²SCAN. Beside an H, those must also match the metals that hold the electrons in our DFT code. If that leaves no O or no metal, the most changed one is added, which is that within 4 Å whose 1s level the defect moves most, up or down. In, Ga and Zn count as bonded to O within 2.65, 2.35 and 2.5 Å, and to H within 2.45, 2.2 and 2.25, and H to O within 1.3.", "film's_making": "The film is modelled by 8 cubic, periodic and stoichiometric cells of 180 atoms, with no surface and no hydrogen of their own. A learned potential cooled each from a melt, at 10 K/ps from 1,900 to 700 K, at no pressure. r²SCAN relaxed the cells to zero pressure, though a cube keeps a shear stress of about 1 GPa, and aged them: it put a vacancy (neutral, and +2) or a proton at each O, or a hydride beside each metal atom, relaxed, undid that and relaxed again, and kept any form that was over 0.04 eV lower with no O–O or metal–metal bond. A wider search can still find lower ones. A sputtered or ALD film isn't made so, and its structure may differ.", "known_errors": "An initial-state shift can have the wrong sign beside a defect: in our first 450 or so defects, r²SCAN's hole added 0.4 to 1.0 eV at a hydroxyl, and took 0.3 to 1.0 eV from a metal with trapped electrons, 0.2 ± 0.1 from a hydride's metal and 0.1 ± 0.2 from an O beside a vacancy. Beside a charged defect that was alone, with no free carriers, the shifts would be roughly 0.2 eV higher for each positive charge and lower for each negative one, which can be 100% of them, and that isn't added. The few drawn atoms leave the zero of the shifts with a hole unsure by about 0.04 eV, or 8% of a shift of 0.5 eV. In five defects' cells, a cutoff of 600 eV or four k-points moved r²SCAN's shifts by at most 0.01 eV, or 2% of their mean size. Between gases, such shifts were within about 5% of those of PySCF with all electrons, though each metal had only two or three gases. No larger cell was tried, and no second code has repeated a film.", "lab_check": "Against hydroxyls' measured O 1s shifts in eight crystalline hydroxides and oxyhydroxides, r²SCAN's were 14% (0.16 eV) off on average, mostly too small, which passes our bar of 25%. LAK's and HSE06's were 12% off. In amorphous InGaZnO₄, ZnGa₂O₄ and ZnAl₂O₄, seven separations of O 1s from a metal's line, less the same in that metal's own oxide, were 92% (0.23 eV) off in r²SCAN, which misses that bar, though the sources themselves scatter by 0.1 to 0.3 eV. The shifts of metal–metal bonds in GaSe and InSe had the right sign and were 33% too small, but are too few for a test. No shift at a vacancy or a hydride was checked.", "series": "XPS shifts: oxygen vacancies in amorphous In–Ga oxide (In:Ga = 2:1)", "cell": {"name": "cell 5, site 131", "atoms_with_no_defect": "In48 Ga24 O108", "side_Å": 13.2, "film's_density_g/cm³": 6.44}, "charge": "+2", "metals_about_the_vacant_site_in_the_perfect_film": "In2Ga2", "atoms_within_4_Å_of_the_defect_or_described_below,_by_their_numbers_in_this_cell,_xyz_in_Å": "the vacant site: 0.00 0.00 0.00; O 84: -0.17 1.97 0.43; O 129: 0.01 -2.14 -0.10; Ga 59: -0.95 -1.53 1.40; Ga 68: 0.29 -1.43 -1.82; In 6: -2.01 1.17 -0.44; In 28: 1.33 0.92 1.74; O 95: -0.95 -0.10 -2.22; O 104: -2.44 -0.70 0.72; O 125: 0.08 -0.57 2.62; O 137: 2.60 -0.51 0.68; O 169: 1.76 -0.85 -2.80; O 141: 2.71 2.18 0.69; In 27: 1.25 3.35 -0.53; O 77: -1.64 2.60 -1.92; In 21: -0.32 1.76 -3.24; O 81: 1.45 2.49 -2.36; O 175: 0.25 2.23 3.07; O 88: -0.73 -3.11 2.39", "about_this_form": ["A wider search in r²SCAN has since found a lower form at this site and charge."], "atoms": [{"line": "O 1s of atom 84", "is": "the most changed O within 4 Å", "neighbours_(and_how_many_O_each_metal_has)": "In at 2.19 Å (6 O), In at 2.20 Å (5 O), In at 2.25 Å (6 O), In at 2.30 Å (6 O)", "from_the_defect_Å": 2.02, "in_the_perfect_film": "In at 2.07 Å (5 O), In at 2.11 Å (7 O), In at 2.27 Å (7 O), In at 2.42 Å (6 O)", "moved_from_there_Å": 1.03, "initial-state_shift_in_r²SCAN_eV": 0.29, "of_which_the_change_from_the_perfect_film_eV": 0.85, "shift_with_the_hole_eV": {"r²SCAN": -0.02, "LAK": -0.01, "HSE06": 0.0}}, {"line": "Ga 2p of atom 59", "is": "the most changed metal within 4 Å", "neighbours": "O at 1.83, 1.87, 1.88 and 1.88 Å; nearest metal In at 3.07 Å", "from_the_defect_Å": 2.28, "in_the_perfect_film": "O at 1.85, 1.88, 1.91, 1.98 and 2.18 Å; nearest metal In at 3.08 Å", "moved_from_there_Å": 0.14, "initial-state_shift_in_r²SCAN_eV": 0.56, "of_which_the_change_from_the_perfect_film_eV": 0.48, "shift_with_the_hole_eV": {"r²SCAN": 0.54, "LAK": 0.54, "HSE06": 0.55}}], "other_atoms_within_4_Å": {"columns": "the atom (and its neighbours), its distance from the defect in Å, its initial-state shift in r²SCAN, and the change in that from the perfect film, in eV", "rows": ["O 129 (InGa2, was In2Ga2) 2.14 0.65 0.56", "Ga 68 (4 O, was 5 O) 2.33 0.48 0.44", "In 6 (6 O, was 7 O) 2.37 0.00 0.03", "In 28 (6 O) 2.38 0.11 0.21", "O 95 (In3Ga) 2.42 0.67 0.78", "O 104 (In2Ga) 2.64 0.86 0.64", "O 125 (In3Ga) 2.69 0.65 0.34", "O 137 (InGa2) 2.73 0.40 0.14", "O 169 (InGa2) 3.42 0.64 0.37", "O 141 (In3Ga) 3.54 0.25 -0.12", "In 27 (5 O) 3.62 0.17 0.22", "O 77 (In3, was In4) 3.63 -0.55 -0.13", "In 21 (5 O) 3.70 -0.03 0.05", "O 81 (In3) 3.72 -0.41 -0.16", "O 175 (In4) 3.80 -0.41 -0.08", "O 88 (In3Ga) 3.99 0.68 0.61"]}, "initial-state_shifts_in_r²SCAN_of_the_cell's_107_O": {"mean_change_from_the_perfect_film_of_the_12_within_4_Å_eV": 0.32, "greatest_eV": {"here": 1.02, "at_the_same_sites_in_the_perfect_film": 0.94}, "number_over_+0.8_eV": {"here": 6, "at_the_same_sites_in_the_perfect_film": 5}}, "rough_addition_to_the_shifts_beside_the_defect_if_it_were_alone,_with_no_background_or_free_carriers,_as_a_point_charge_in_the_film's_calculated_static_permittivity_eV": 0.34, "mean_seconds_for_one_hole_on_16_vCPUs,_with_the_last_two_starting_from_r²SCAN's_orbitals": {"the start in PBEsol": 218, "r²SCAN": 337, "LAK": 491, "HSE06": 2146}, "run_times": ["r²SCAN ground state, with core levels and field gradients, in VASP, 2 runs (179 to 180 atoms): 663 to 672 s each on 16 vCPUs (AMD EPYC).", "single points with a core hole in r²SCAN, then LAK, then HSE06, in VASP, 2 runs (179 atoms): 2,629 to 3,756 s each on 16 vCPUs (AMD EPYC, Intel Xeon).", "LAK ground state, with core levels and field gradients, in VASP (179 atoms): 871 s on 16 vCPUs (AMD EPYC).", "HSE06 ground state, with core levels and field gradients, in VASP (179 atoms): 3,354 s on 16 vCPUs (AMD EPYC)."]}